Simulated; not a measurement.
{"formula": "MgFe3Ru3P4", "space_group": "P-6m2", "property": "magnetic ground state among collinear orders", "method": {"name": "r²SCAN", "program": "dft", "known_error": "On metals of V to Ni other than oxides and halides in our tests, it told rightly whether a magnet has a net moment or is an antiferromagnet in 82 of 96, made strong magnets' net moments 14% too large on average, and gave moments to 13 of 22 that have no magnetic order. Its competing phases and elements may have used any of our builds. Put on one zero, their energies agreed within 0.13 meV per atom in nine of ten, but about one magnetic run in fifty ended in another state."}, "notes": ["The moments are spins alone, and a site's is that within a sphere whose radius is about 0.4 of its atom's shortest bond.", "A label such as P2 counts that element's sites, in the structure's order.", "r²SCAN puts the magnetic metals Cr, Fe and Co too low in energy beside many of their compounds, so one that has been made can seem unstable, most of all where that element is among its competing phases.", "Plain r²SCAN's moments in the antiferromagnetic metals that we tested were about right where the measured ones are large, but 1 to 2 μB too high where those are about 2 μB or less. Plain r²SCAN also gives moments, small or large, to many metals that have no magnetic order."], "caution": "Some of these results are doubtful; see the notes after them.", "structure": {"cell": {"a": 7.034, "c": 3.345}, "sites": [["Mg", "1a", 0, 0, 0], ["Fe", "3j", 0.547, 0.453, 0], ["Ru", "3k", 0.1972, 0.8028, 0.5], ["P", "1c", "1/3", "2/3", 0], ["P", "3k", 0.8192, 0.1808, 0.5]], "relaxed_in": "r²SCAN", "starting_structure": "a calculated one from the Open Quantum Materials Database"}, "values": {"magnetic_order": "antiferromagnetic", "kind_of_order_is_decided_in_this_method": true, "net_moment_μB_per_formula_unit": 0.0, "site_moments_μB": {"Fe": [2.45, -2.45, 2.42, -2.42], "Ru": [0.13, -0.13, 0.0], "P2": [0.07, -0.07]}, "list_of_orders": [{"order": "the ground state's order (spins opposed in none of the Fe–Fe pairs at 2.52 Å, none at 3.33 Å and 2/3 at 4.51 Å)", "energy_meV_per_magnetic_atom": -26}, {"order": "spins opposed in none of the Fe–Fe pairs at 2.52 Å, all at 3.33 Å and none at 4.51 Å", "energy_meV_per_magnetic_atom": -10.9}, {"order": "parallel spins", "energy_meV_per_magnetic_atom": 0}, {"order": "spins opposed in none of the Fe–Fe pairs at 2.52 Å, all at 3.33 Å and 2/3 at 4.51 Å", "energy_meV_per_magnetic_atom": 31}]}, "ground_state": {"method": "r²SCAN", "program": "dft", "energy_above_hull_meV_per_atom": 17}, "notes_on_the_results": {"notes": ["By their coarse meshes of k-points, the list's energies can be several meV off.", "Spins are parallel out to 4.19 Å, and opposed in 2/3 of the Fe–Fe pairs at 4.51 Å and in 2/3 at 5.61 Å. The spins form (100) layers 2.2 to 3.9 Å apart, two up and two down.", "This is the lowest state found from 15 collinear starts. The list's distances and energies, per Fe, are from rougher runs with fewer k-points, on the structure relaxed from parallel spins. With the two compared states relaxed and with the full k-points, this state lies 27 meV per Fe below parallel spins. The list leaves out further states, from +67 up."]}}